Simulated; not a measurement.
{"formula": "LaPd4In2Al", "space_group": "R-3m", "property": "optical response and colour of a metal", "method": {"name": "r²SCAN", "program": "dft", "known_error": "In our tests on 21 metals, its reflectance near 633 nm missed the measured one by 4 percentage points in the median, but by 19 to 28 in copper, TiN and AuAl₂, and in an earlier test by 38 in VN."}, "notes": ["The spectrum is that of independent particles, without local fields or spin–orbit coupling. The free electrons' damping isn't calculated, but taken as 0.1 eV. The transitions between bands are smeared by 0.1 eV, and their lifetimes, which would smooth peaks and dips, are left out.", "A reflectance is a flat surface's at normal incidence, and the colour is that of its mirror reflection in daylight. They and ε are means over polarisations. The film is free-standing and has that mean ε, and the sunlight is AM1.5G. The sphere is far smaller than the wavelength, and a value for a range is a mean over photon energy. The dip is the lowest clear local minimum from 390 to 750 nm, and its place is only rough.", "r²SCAN misplaces the f levels of La, so the transitions from or to them are unreliable.", "The lowest plasmon is taken as the first energy at which ε₁ rises through zero with an ε₂ under 2, or under 5 if that zero is sharp. The strongest peak of energy loss can lie far higher. Over 8 eV ε₁ often grazes zero, so the plasmon can be many eV wide, and another zero could have counted. Its energy hasn't been tested against measurement."], "values": {"unscreened_plasma_energy_of_free_electrons_eV": 5.3, "least_unscreened_plasma_energy_over_polarisations_eV": 3.74, "polarisation_of_plasmon_and_onset": "across c", "lowest_plasmon_eV": 11.31, "interband_onset_eV": null, "reflectance_percent": {"450 nm": 38, "550 nm": 51, "633 nm": 69, "650 nm": 71}, "permittivity_at_633_nm": {"ε1": -9.1, "ε2": 7.3}, "dip_in_reflectance": {"wavelength_nm": 420, "reflectance_percent": 35}, "interband_ε2": {"0.5 eV": 68, "0.75 eV": 41, "1 eV": 37, "1.25 eV": 20, "1.5 eV": 15, "2 eV": 6.6, "3 eV": 7.4, "5 eV": 5.5}, "plasmonic_quality_−ε1/ε2_at_633_nm": 1.3, "colour_CIELAB": {"L*": 78, "a*": 8, "b*": 16, "C*": 18}, "sunlight_absorbed_by_an_opaque_piece_percent": 32, "daylight_through_a_10_nm_film_percent": 49, "width_of_hyperbolic_range_eV": 0.0, "absorption_of_a_small_sphere_in_water_um2_per_um3": {"400 to 700 nm": 30, "700 to 1350 nm": 3.8}, "mean_interband_ε2_from_800_to_2500_nm": 32}, "structure": {"cell": {"a": 4.498, "c": 26.529}, "sites": [["La", "3a", 0, 0, 0], ["Pd", "6c", 0, 0, 0.137], ["Pd", "6c", 0, 0, 0.4045], ["In", "6c", 0, 0, 0.2413], ["Al", "3b", 0, 0, 0.5]], "relaxed_in": "r²SCAN", "starting_structure": "a calculated one from the Alexandria database"}, "ground_state": {"method": "r²SCAN", "program": "dft", "energy_above_hull_meV_per_atom": 76, "magnetic_order": "none"}, "notes_on_the_results": {"notes": ["The free electrons' plasma energy is 5.30 eV (5.9 across c and 3.7 along c). The plasmon is given for light polarised across c, where the crystal conducts best. That polarisation's ε₁ first rises through zero at 2.68 eV, but with an ε₂ of 6.8 that is too damped to count as a plasmon. The lowest zero that is sharp, or has little loss, is the plasmon at 11.31 eV.", "Up to 8 eV, the mean ε₂ of the transitions between bands has a local peak of 8.7 at 3.6 eV. For light polarised across c, the ε₂ of the transitions between bands is already over 1 at 0.3 eV, the lowest energy that is looked at, so no onset is given. A clear window, in which it stays under 1 just above the plasmon, is looked for only where the plasmon lies under 5 eV.", "At 633 nm, depending on the polarisation, it reflects 67% across c and 73% along c, a contrast of 6 points.", "The absorption of a small sphere of it in water has no strong, clear peak between 0.5 and 5 eV, but rises to 72 μm² per μm³ by 5 eV. The sphere's plasmon needs ε₁ near −3.5 and a small ε₂.", "From 3.77 eV to 5.80 eV, ε₁ is negative for one polarisation and positive for another, and that is the widest of several such stretches. But to count as hyperbolic it has to be larger in size than ε₂ in both, and no such range is 0.05 eV wide. Within that stretch it comes nearest at 5.12 eV, where ε is −1.1 + 5.4i across c and 1.3 + 5.4i along c."]}, "run_times": {"this_property": ["r²SCAN single point with independent-particle optics (8 atoms, 400 k-points, 136 bands, k·p interpolation between the k-points): 1.9 min on 4 vCPUs (Intel Xeon)."]}}